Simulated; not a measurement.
{"property": "capture of carriers at a defect's level", "host": "germanium", "formula": "Ge", "space_group": "Fd-3m", "defect": "Ga on a site of Ge next to Ga on a site of Ge", "symbol": "Ga_Ge–Ga_Ge", "level": "(-1/-2)", "series": ["Capture at the levels of Ga_Ge–Ga_Ge in germanium", "Capture at the (-1/-2) level of Ga_Ge in germanium, alone and with a neighbouring defect"], "method": "Every value is calculated by DFT, and not measured, in our plane-wave PAW DFT code. Each is under its method's name: the screened hybrid HSE06; DD-r²SCAN, which is r²SCAN with a share of 1/ε∞ = 0.065 of unscreened exact exchange; the middle-range hybrid HISS; or plain r²SCAN, whose gap is too narrow. The cell has 216 sites, on the measured lattice (at 298 K, doi:10.1107/S0021889875010965), with a shifted 2×2×2 k-mesh and smooth cutoffs centred on 360 eV (HSE06 and HISS) and 390 eV (DD-r²SCAN and r²SCAN). The defect's runs and the band edges take large frozen cores for Ge. Each charge's start came from a search of many sites, shapes and spins in r²SCAN and HSE06, on an earlier build. HSE06 relaxed those starts. To find two states that a downhill path joins, one charge's structure is then given the other charge and relaxed. Each method relaxed both states at those spins, and followed each along the line through the minima, with closed shells kept unpolarised. Lower electronic states were searched for at both minima's structures, and not at the other points. The points take a looser SCF tolerance than the default, which moved a test's energy by under 0.2 meV. Where the carrier leaves its orbital on the defect, the difference of the two curves is extended as a straight line. Levels have Kumagai and Oba's correction (Phys. Rev. B 89, 195205), and count from that method's own band edges. Cross-sections follow Alkauskas, Yan and Van de Walle (Phys. Rev. B 90, 075202), on each method's anharmonic curves. All take HSE06's electron–phonon coupling with the bands within 26 meV of the edge, uncorrected for the cell's charge, and a point charge's Sommerfeld factor at HSE06's harmonic mean mass. That analysis is by our own code. There is no spin–orbit coupling, dispersion term, vibrational entropy or narrowing of the gap by vibrations.", "lab_check": {"result": "This kind missed most of the marks that were set before it was compared with measurements. Only its levels passed. The figures are HSE06's, mostly for Si, Ge and GaN, and no gate oxide or silicon nitride was checked.", "levels": "Passed in HSE06 and DD-r²SCAN, and missed in the other two. 55 of 57 were found, and missed by 0.13 eV on average (10% of the gap), and by up to 0.67. DD-r²SCAN's missed by 0.13, HISS's by 0.18 and r²SCAN's by 0.28. Differences within a host missed by 0.14 eV, which is 90% of their mean size, though those over 0.2 eV had the right sign in 93% of pairs. The only three in oxides (Ga₂O₃ and ZnO) were all about 0.4 eV too shallow (34 to 71% of their depth). HSE06's gaps of GaN and AlN are 8% too narrow, and the other hybrids' 5 to 16% too wide. Oxides' gaps may be further off.", "relaxation_energies": "Missed. 20 were too large by 0.17 eV on average (53% of the measured mean), as an offset and not a factor, and the other hybrids' were larger still. In GaN about 0.07 eV of that comes from how the measured ones are defined. Changes within a host were good to 28%, and those over 0.1 eV had the right sign in 96% of pairs. Ten phonon energies were 37% too low, largely as they leave out the ions beyond the cell.", "light": "Missed. All 16 energies were too low, by 0.45 eV on average (17%; DD-r²SCAN's missed by 12% and HISS's by 11%) and by up to 1.3 in ZnO, though changes over 0.2 eV within a host all had the right sign. Ten widths in GaN were within 11% on average, but their order was unreliable.", "cross_sections": "Missed badly. 30 of 44 got a value. The 16 that release under three times their relaxation energy were off by a median factor of 10, and by up to 10⁵. The other 14 were off by a median factor of about 6,000, and by up to 10¹⁰ or more, nearly all too low, as were all 7 at attractive centres.", "barriers": "Missed. The cross-sections' own had a value for only 11, which missed by 0.02 eV on average, or as much as their size. Of the 16 classical barriers on the curves, 8 were under 0.1 eV, and the rest were 0.12 to 2.3 eV. So a high barrier or a small cross-section here doesn't show that the real capture is slow."}, "known_error": "A random sample, of 69 levels of 25 defects, was repeated in HSE06 in a cell about twice as large, at one k-point. In gaps over 2 eV the levels moved by 0.3% of the gap on average, the relaxation energies by 1.5% of their mean and the barriers by 5% of theirs. In narrower gaps those were 1.3%, 7% and 27%, the last mostly in a few cases. Cross-sections typically moved under twofold, but at worst by over 10⁵ (in Ge). By the later, fuller set of those repeats, about one in nine distances between the minima, and one in seven Huang–Rhys factors, moved by 10% or more. Searching 26 crossings in all coordinates changed their barriers by about 20% of their mean, and lowered 5 by over 0.1 eV. In a small cell, VASP's HSE06 repeated 172 sums of the two relaxation energies to 0.3% of their mean in the wider gaps, and to 0.5% in the narrower. In one more it ended in another electronic state, and was 55% higher. A barrier that rests on an extended curve is rough. Searching 61 defects again, with three times the random moves, found a lower state at 7 of their 183 stable charges (4%).", "definitions": "Q is the mass-weighted distance along the straight line from the higher charge's minimum (x = 0) to the lower's (x = 1). A charge's relaxation energy is its energy at the other's structure above its own minimum. Its phonon energy is from the cell's curvature along Q about that minimum, and its Huang–Rhys factor counts the phonons in its relaxation. A barrier on the curves is the least classical energy at which the two states meet, with the carrier at its band's edge. Tunnelling or a crossing off the line can make a real activation energy far lower, and a repulsive centre's field adds to it. Marcus's is (released − λ)²/4λ, for the mean relaxation energy λ, where the two are within twofold. A capture is inverted if it releases more than the final charge's relaxation energy. Light's energies are vertical ones, between the level and that band's edge. They're given where they lie in the gap and both charges keep the carrier on the defect, and don't show that it glows. A width is at half height, for a Gaussian. It takes one vibration along the line for all those in the cell, and so is narrower than they would give wherever soft and stiff ones both take part. A cross-section is for direct capture by many phonons alone, into one final structure, and is the coefficient over √(3kT/m), with the density-of-states mass. It leaves out capture through excited or hydrogen-like states, other vibrations, Auger capture and light, so a real one can be far larger. The carrier is taken to be in its band, though many oxides trap holes by themselves. A host's atom between the sites, with an empty site beside it, has sometimes just swung aside by about 1 Å, with its bonds whole. A small v is a vacancy.", "notes_with_values_in_HSE06_unless_they_name_another_method": ["Some of these results are doubtful; see the notes after them."], "band_gap_eV": {"HSE06": 0.79, "DD-r²SCAN": 0.7, "HISS": 1.06, "r²SCAN": 0.45}, "level_above_valence_band_eV": {"HSE06": 0.22, "HISS": 0.34}, "distance_between_the_minima_u½Å": {"HSE06": 1.86, "HISS": 2.05}, "longest_move_of_an_atom_Å": {"HSE06": 0.08, "HISS": 0.1}, "states": [{"charge": -1, "net_spin_μB": 1, "structure_in_HSE06": "One Ga lies on a 4-fold site of Ge, with 3 Ge at 2.42 Å and 1 Ga at 2.54 Å. One Ga lies on a 4-fold site of Ge, with 3 Ge at 2.42 Å and 1 Ga at 2.54 Å. Those two atoms are 2.54 Å apart.", "relaxation_is_a_rough_one_from_an_extended_curve_in": "HSE06 and HISS", "relaxation_energy_eV": {"HSE06": 0.12, "HISS": 0.16}, "phonon_energy_meV": {"HSE06": 15, "HISS": 17}, "Huang_Rhys_factor": {"HSE06": 8.0, "HISS": 9.1}}, {"charge": -2, "net_spin_μB": 0, "structure_in_HSE06": "One Ga lies on a 4-fold site of Ge, with 1 Ga at 2.39 Å and 3 Ge at 2.42 Å. One Ga lies on a 4-fold site of Ge, with 1 Ga at 2.39 Å and 3 Ge at 2.42 Å. Those two atoms are 2.39 Å apart.", "relaxation_energy_eV": {"HSE06": 0.15, "HISS": 0.22}, "phonon_energy_meV": {"HSE06": 20, "HISS": 23}, "Huang_Rhys_factor": {"HSE06": 7.5, "HISS": 9.9}}], "electron_capture": {"reaction": "Ga_Ge–Ga_Ge(-1) + e⁻ → Ga_Ge–Ga_Ge(-2)", "centre": "repulsive", "energy_released_eV": {"HSE06": 0.57, "HISS": 0.72}, "barrier_rests_on_an_extended_curve_in": "HSE06 and HISS", "barrier_on_the_curves_eV": {"HSE06": 0.19, "HISS": 0.21}, "Marcus's_barrier_eV": {"HSE06": 0.34, "HISS": 0.37}, "emitted_light_eV": {"HSE06": 0.42, "HISS": 0.5}, "its_width_at_0_K_eV": {"HSE06": 0.13, "HISS": 0.17}, "doubts_on_the_cross_section": "In HSE06 the capture releases over three times its relaxation energy, where one vibration gives far too little, and other routes usually take over.", "direct_multiphonon_cross_section_at_300_K_cm²": {"HSE06": 9.4e-20, "HISS": 4.1e-20}, "its_range_among_the_hybrids_in_decades": 0.4, "in_HSE06": {"coupling_eV_per_u½Å": 0.0032, "coupling_taken_at": "Ga_Ge–Ga_Ge(-1)", "Sommerfeld_factor_at_300_K": 0.17, "coefficient_at_300_K_cm³_per_s": 2.4e-12, "cross_section_cm²": {"150 K": 1e-21, "450 K": 6.7e-19}, "its_activation_energy_near_300_K_eV": 0.14}}, "hole_capture": {"reaction": "Ga_Ge–Ga_Ge(-2) + h⁺ → Ga_Ge–Ga_Ge(-1)", "centre": "attractive", "energy_released_eV": {"HSE06": 0.22, "HISS": 0.34}, "barrier_rests_on_an_extended_curve_in": "HSE06 and HISS", "barrier_on_the_curves_eV": {"HSE06": "0.0 to 0.2, by where the extension begins", "HISS": 0.08}, "Marcus's_barrier_eV": {"HSE06": 0.01, "HISS": 0.03}, "absorbed_light_that_frees_the_carrier_eV": {"HSE06": 0.38, "HISS": 0.57}, "doubts_on_the_cross_section": "An attractive centre often captures much faster through its hydrogen-like states. A value over 1.1e-13 cm² passes what s-wave scattering allows at 300 K, so it only shows that the capture is very fast.", "direct_multiphonon_cross_section_at_300_K_cm²": {"HISS": 1.2e-13}, "in_HSE06": {"coupling_eV_per_u½Å": 0.05, "coupling_taken_at": "Ga_Ge–Ga_Ge(-1)", "Sommerfeld_factor_at_300_K": 5.9}}, "agreement_between_methods": {"the_level_lies": {"in the gap's lower half": "HSE06 and HISS"}, "the_electron's_capture_is": {"inverted": "HSE06 and HISS"}, "the_hole's_capture_is": {"inverted": "HSE06 and HISS"}, "range_of_λ_among_the_hybrids_as_percent_of_its_mean": 33}, "atoms_in_HSE06": {"orbital_that_takes_the_carrier": "By Löwdin's projections at x = 0.25 and one k-point, which can make like atoms differ, it has 15% on Ga1 (mostly p) and 15% on Ga2 (mostly p), and 19% on the half of the atoms that is furthest from the defect.", "bonds_and_near_distances_that_change_most_Å_from_-1_to_-2": ["Ga1–Ga2 2.539 → 2.387", "Ge3–Ge9 2.459 → 2.437", "Ge4–Ge10 2.459 → 2.437", "Ge5–Ge7 2.459 → 2.437", "Ge8–Ge6 2.459 → 2.437", "Ge2–Ge11 2.458 → 2.437"], "columns": "atom | place at x = 0, in Å from the defect's middle | move to x = 1, in Å | moments at x = 0 and 1, in μB", "nearest_atoms": ["Ga1 | 0.73 0.73 0.73 | -0.04 -0.04 -0.04 | 0.17 0.00", "Ga2 | -0.73 -0.73 -0.73 | 0.04 0.04 0.04 | 0.17 0.00", "Ge1 | -0.73 2.10 2.10 | 0.05 0.01 0.01 | 0.03 0.00", "Ge2 | 0.73 -2.10 -2.10 | -0.05 -0.01 -0.01 | 0.03 0.00", "Ge3 | 2.10 -0.73 2.10 | 0.01 0.05 0.01 | 0.03 0.00", "Ge4 | 2.10 2.10 -0.73 | 0.01 0.01 0.05 | 0.03 0.00", "Ge5 | -2.10 -2.10 0.73 | -0.01 -0.01 -0.05 | 0.03 0.00", "Ge6 | -2.10 0.73 -2.10 | -0.01 -0.05 -0.01 | 0.03 0.00", "Ge7 | -3.52 -3.52 -0.68 | -0.01 -0.01 0.00 | 0.03 0.00", "Ge8 | -3.52 -0.68 -3.52 | -0.01 0.00 -0.01 | 0.03 0.00", "Ge9 | 3.52 0.68 3.52 | 0.01 0.00 0.01 | 0.03 0.00", "Ge10 | 3.52 3.52 0.68 | 0.01 0.01 0.00 | 0.03 0.00", "Ge11 | -0.68 -3.52 -3.52 | 0.00 -0.01 -0.01 | 0.03 0.00"]}, "curves_in_HSE06": {"columns": "x | Q in u½Å | the cell's energy in eV above its own minimum, of Ga_Ge–Ga_Ge(-1) | of Ga_Ge–Ga_Ge(-2). Brackets mark a point that the curve leaves out, as one charge's electrons are changing their state there or before it, and a dash one that wasn't obtained.", "points": ["-5.40 | -10.05 | 2.417 | –", "-3.86 | -7.18 | 1.380 | (2.259)", "-2.49 | -4.63 | 0.592 | (1.459)", "-1.20 | -2.23 | 0.140 | 0.650", "0.00 | 0.00 | 0.000 | 0.151", "0.25 | 0.47 | 0.006 | 0.087", "0.50 | 0.93 | (0.008) | 0.040", "0.75 | 1.40 | (0.016) | 0.010", "1.00 | 1.86 | (0.038) | 0.000", "1.94 | 3.61 | (0.256) | 0.162", "2.77 | 5.15 | – | 0.640", "3.51 | 6.54 | – | 1.444", "4.23 | 7.87 | – | 2.654"]}, "host_crystal": {"primitive_cell_Å": ["0.0000 2.8289 -2.8289", "-2.8285 -2.8288 0.0000", "0.0000 2.8289 2.8289"], "supercell_matrix": [[3, 6, 3], [3, 0, 3], [3, 0, -3]], "nearest_image_Å": 17, "means_over_directions_in_HSE06": {"optical_permittivity": 15.36, "static_permittivity": 15.4}, "masses_of_one_band_and_valley_in_HSE06": {"electron": {"density_of_states": 0.21, "harmonic_mean": 0.12}, "hole": {"density_of_states": 0.39, "harmonic_mean": 0.077}}}, "notes_on_the_results": {"notes_with_values_in_HSE06_unless_they_name_another_method": ["In the search for starts this pair at -1 and -2 lay above its separated parts at every Fermi level, so there it isn't bound, and would last only while they can't move.", "In HSE06 the range of the hole's barrier includes an extension from a point at which two orbitals seem to mix, which tends to be too high.", "In HSE06 the curves leave out one or more points at or between the minima, from where the energy or slope breaks from their trend, so barriers beyond that are less sure.", "In DD-r²SCAN and r²SCAN a carrier spread over the cell on relaxing, so there are no values."]}, "run_times": ["HSE06 relaxation and search for lower electronic states in our DFT code, 3 runs (216 atoms): 29 to 46 s each on one H100.", "HSE06 in our DFT code: both charges' relaxations, the points of both curves, and the searches for lower electronic states (216 atoms): 346 s on one H100.", "HSE06 relaxation of the perfect supercell, and band edges in the primitive cell, in our DFT code (216 atoms): 15 s on one H100.", "HSE06 electron–phonon couplings with the band edges in our DFT code (216 atoms): 191 s on one H100.", "DD-r²SCAN in our DFT code: both charges' relaxations, the points of both curves, and the searches for lower electronic states (216 atoms): 499 s on one H100.", "DD-r²SCAN relaxation of the perfect supercell, and band edges in the primitive cell, in our DFT code (216 atoms): 21 s on one H200.", "HISS in our DFT code: both charges' relaxations, the points of both curves, and the searches for lower electronic states (216 atoms): 366 s on one H100.", "HISS relaxation of the perfect supercell, and band edges in the primitive cell, in our DFT code (216 atoms): 36 s on one H200.", "r²SCAN in our DFT code: both charges' relaxations, the points of both curves, and the searches for lower electronic states (216 atoms): 2,822 s on 32 vCPUs (AMD EPYC 9755).", "r²SCAN relaxation of the perfect supercell, and band edges in the primitive cell, in our DFT code (216 atoms): 46 s on 32 vCPUs (AMD EPYC)."]}